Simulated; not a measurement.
{"formula": "CsVF3", "space_group": "Pm-3m", "property": "band gap", "method": {"name": "HSE06, without phonons or spin–orbit coupling", "program": "dft", "known_error": "In our tests on 44 magnetic insulators of 3d metals, HSE06 missed the measured gap, mostly an edge of absorption, by 0.7 eV on average, and was usually too wide."}, "notes": ["Whether the gap is direct is judged in the zone of the magnetic cell, which is twice as large as the crystal's primitive cell and folds its bands.", "Excitations within a partly filled d shell can absorb light far below this gap.", "The remaining notes are on the crystal's structure and ground state.", "r²SCAN+U can choose the wrong magnetic order, or give one to a crystal that really has none."], "caution": "The crystal's structure or ground state is in some doubt; see the notes after the results.", "structure": {"cell": {"a": 4.282}, "sites": [["Cs", "1a", 0, 0, 0], ["V", "1b", 0.5, 0.5, 0.5], ["F", "3c", 0, 0.5, 0.5]], "relaxed_in": "r²SCAN+U (U = 1 eV on V)", "starting_structure": "a calculated one from the Alexandria database"}, "values": {"band_gap_eV": 4.91, "gap_type": "indirect", "least_direct_gap_eV": 5.01, "sizes_of_the_largest_moments_within_atomic_spheres_μB": {"V": 2.33}}, "ground_state": {"method": "r²SCAN+U", "program": "dft", "energy_above_hull_meV_per_atom": 11, "band_gap_eV": 3.65, "magnetic_order": "antiferromagnetic"}, "notes_on_the_results": {"notes": ["The remaining notes are on the crystal's structure and ground state.", "The crystal lies 11 meV per atom above another structure of this formula, one built by analogy with a form of CsMnF₃, in space group P6_3/mmc.", "The lowest calculated mixture of competing phases rests on the fitted energy of V, with which that metal's compounds are usually off by 0.1 eV for each of its atoms, and seldom by over 0.3. Alloys and other metal-rich compounds of V are left out in r²SCAN+U, and one of them might lower the mixture."]}, "run_times": {"this_property": ["HSE06 single point with band energies (10 atoms, 3×3×3 k-mesh, bands at 3 k-points, spin-polarised): 14 s on 16 vCPUs (Intel Xeon)."]}}